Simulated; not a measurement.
{"formula": "Li2Tl2IrO6", "space_group": "C2/m", "property": "plasma frequency and Fermi velocity", "method": {"name": "r²SCAN", "program": "The DFT code and BoltzTraP2 26.3.1", "known_error": "In our tests on 28 metals, its plasma frequencies missed the measured ones by 13% in the median and were mostly too high, most of all in the magnets Fe and FeSn, at 1.7 and 2.6 times the measured."}, "notes": ["BoltzTraP2 interpolated the bands from 3069 irreducible k-points. The sums over the Fermi surface are at 300 K, without spin–orbit coupling. The plasma frequency is Drude's, unscreened. All electrons are taken to have one mean free path λ, which isn't calculated. Correlations that make electrons heavier are left out.", "These are the figures of the magnetic order that is given, and can change much with that order.", "The remaining notes are on the crystal's structure and ground state.", "Without a U, r²SCAN can turn an insulating oxide or halide with moments into a metal.", "The magnetic orders were compared without spin–orbit coupling, which is strong on Ir, and can change which is lowest.", "r²SCAN can give a metal moments that are too large, or that the real one lacks, and can choose the wrong order."], "caution": "The crystal's structure or ground state is in some doubt; see the notes after the results.", "values": {"plasma_frequency_eV": 1.43, "rms_fermi_velocity_1e5_m_per_s": 1.95, "resistivity_times_mean_free_path_1e-16_ohm_m2": 59.0, "lowest_plasma_frequency_eV": 0.36, "highest_plasma_frequency_eV": 1.78, "resistivity_times_mean_free_path_along_best_axis_1e-16_ohm_m2": 36.8, "resistivity_times_mean_free_path_along_worst_axis_1e-16_ohm_m2": 536, "spin_polarisation_of_current_percent": -100}, "structure": {"cell": {"a": 5.807, "b": 10.039, "c": 5.071, "beta": 104.67}, "sites": [["Li", "4g", 0, 0.1241, 0], ["Tl", "4h", 0, 0.3363, 0.5], ["Ir", "2c", 0, 0, 0.5], ["O", "4i", 0.2271, 0, 0.2725], ["O", "8j", 0.1856, 0.1445, 0.7187]], "relaxed_in": "r²SCAN", "starting_structure": "a calculated one from the Alexandria database"}, "ground_state": {"method": "r²SCAN", "program": "dft", "energy_above_hull_meV_per_atom": 66, "magnetic_order": "ferromagnetic", "kind_of_order_is_decided_in_this_method": false}, "notes_on_the_results": {"notes": ["The plasma frequency is 1.78 eV along a, 1.68 along b and 0.36 normal to the ab plane, with a root mean square of 1.43.", "The resistivity times λ is 36.8 × 10⁻¹⁶ Ω m² along a, 46.0 along b and 536 normal to the ab plane, with a harmonic mean of 59.0.", "The mean plasma frequency is 0.00 eV for the majority spin and 1.43 eV for the minority spin, which add in squares. In these sums the two spins have 0.00 and 0.27 states per eV and atom. With one relaxation time, the current's spin polarisation is 100%, in favour of the minority spin.", "The remaining notes are on the crystal's structure and ground state.", "The magnetic order is undecided, since the lowest states are too close to rank with confidence.", "The ground state's Fermi level lies about 0.3 eV below a gap of about 0.3 eV, with 1 hole between them for every 11 atoms."]}, "run_times": {"this_property": ["r²SCAN single point with band energies, 9 runs (11 atoms, 600 k-points, spin-polarised): from 24 s (bands at 438 k-points) to 54 s (bands at 1,023 k-points) on 16 vCPUs, summing to 5.8 min.", "BoltzTraP2, band interpolation and Boltzmann transport, 4 runs (11 atoms, 4 bands): from 2 s (165 irreducible k-points) to 44 s (3,069 irreducible k-points) on 4 vCPUs (Intel Xeon), summing to 55 s.", "Together these used 97 vCPU-minutes."]}}